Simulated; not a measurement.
{"step": "C2H6* → C2H5* + H*", "face": "CsCl-type RuSi(110)", "about": "Part of a network of reactions for the thermal atomic layer deposition of RuSi on itself. The slab was cut from the crystal at rev-vdW-DF2's lattice (a = 2.931 Å), and is 6.3 Å thick, with its lowest 50% of atoms held and Ru and Si outermost. In rev-vdW-DF2 it had the lowest surface energy of 8 endings of 5 low-index faces that aren't polar, each in its smallest cell, at chemical potentials midway between those of the film's equilibria with its two neighbouring solids. In rev-vdW-DF2's tests of this slab with Cl, CO and an adatom, a finer k-mesh than the energies' moved an energy of adsorption by up to 0.03 eV (1.5%), a wider cell (where the site was the same) by 0.02 eV (1.1%), and more held layers by 0.04 eV (2.2%), where the percentages are of those energies' mean size. The film is taken to be this form of the crystal, though it may grow in another, or be amorphous.", "method": "Plane-wave PAW DFT in our DFT code. rev-vdW-DF2 made the structures and vibrations, from starts that learned potentials proposed, and r²SCAN+rVV10, optB88-vdW and RPBE are single points on those structures. optB88-vdW is close kin to rev-vdW-DF2, so their agreement shows little, and RPBE has no dispersion, so it binds large fragments too weakly. A star marks what is adsorbed. Each fragment is alone in its cell on a clean face, where a film that grows is crowded and rough. Energies are electronic, with no zero-point energy unless they say so. The slab is Ru32Si32, with its lowest 32 atoms held, in a cell of 0.97 nm² by 25 Å, with a dipole correction. Its k-mesh is 2×2 shifted for structures and 3×3 for energies, which are extrapolated from a Gaussian smearing of 0.2 eV. Each energy had a search for lower electronic states. rev-vdW-DF2's also tested for a magnet, and the other methods have spin only where it found one. Wavenumbers are with the slab held still, so by the reduced mass the stretch of a bond to one of its atoms is too low, by up to about half where that atom is much the lighter. Reactants and products are each at their lowest found, and apart, from runs that aren't among those timed here. Free molecules and solids were relaxed in rev-vdW-DF2 too, in cells and meshes of their own, and each method has one cutoff for them and the slab. Atoms count as bonded within 1.22 times the sum of their covalent radii plus 0.1 Å, and hollows of different stacking aren't told apart.", "search": "The learned potential PET-MAD began 18 scans and 40 guesses with the bonds half made, and refined the lowest, which it also tried at 24 other places. Another learned potential climbed from 32 copies of the lowest tops. DFT tried 3 of the lowest paths, and a lower one may exist. Moves between sites and conformers are taken to be faster than the step. One calculator jumped between all these structures, which is the likely cause of any warning on its trajectory's energy.", "known_errors": ["Against 15 barriers of small molecules on Ru, Rh, Ir and NiAl, derived from measurements (three are those of functionals that match molecular beams, one of them RPBE), the mean absolute error was 0.41 eV (46% of the mean size) in rev-vdW-DF2, 0.50 (55%) in r²SCAN+rVV10, 0.35 (39%) in optB88-vdW and 0.16 (18%) in RPBE. On average rev-vdW-DF2 put the 7 from the gas 0.56 eV (77%) too low, the 5 splittings on the surface 0.29 eV (31%) too low and the 3 recombinations 0.28 eV (22%) too high. In rev-vdW-DF2, 29 differences between them of over 0.2 eV (0.87 on average) were 58% off, and 86% had the right sign. So rev-vdW-DF2 missed our pass mark (0.2 eV and 25%, with differences under 50% off and 85% right in sign). RPBE met it. Trends between faces are barely tested. No measured case had a halogen, a precursor or a large ligand, or was on Mo or a silicide.", "A random 162 steps were searched again on PET-MAD alone, about three times as hard and from another seed. In rev-vdW-DF2 its top was over 0.1 eV lower (about 14% of a typical barrier) in 24, and that much higher in 11. Only 10 of the lower ones were converged saddles that lead to the products, and those were at most 0.5 eV lower.", "As a test of the program alone, VASP made r²SCAN+rVV10 single points on the same structures for 1099 steps of smaller fragments without spin. Its barriers differed from our DFT code's by a mean 0.004 eV (0.6% of their mean size), and by at most 0.03."], "outcome": "The top is a saddle that was converged on DFT's forces, with a negative curvature along its mode. DFT relaxations from its two sides gave the structures before and after it. Those could stop at 0.05 eV/Å, so either may be a shelf and no true minimum.", "top_above_the_reactants_eV": {"rev-vdW-DF2": 0.99, "r²SCAN+rVV10": 1.01, "optB88-vdW": 1.1, "RPBE": 1.27, "range": "0.28 eV, 26% of their mean size (0.11 eV without RPBE)"}, "top_above_the_free_molecule_eV": {"rev-vdW-DF2": 0.74, "r²SCAN+rVV10": 0.71, "optB88-vdW": 0.8, "RPBE": 1.45, "range": "0.74 eV, 80% of their mean size (0.09 eV without RPBE)", "signs": "agree"}, "reaction_energy_eV": {"rev-vdW-DF2": 0.54, "r²SCAN+rVV10": 0.57, "optB88-vdW": 0.47, "RPBE": 0.71, "range": "0.24 eV, 42% of their mean size (0.10 eV without RPBE)", "signs": "agree"}, "rates": {"about": "By transition-state theory, at kT/h over the highest in free energy of the top and the two sides, with no tunnelling, diffusion or count of equivalent paths. Where two fragments meet, a constant is per site, and is to be multiplied by both coverages. The adsorbate's atoms vibrate harmonically on a rigid slab, with imaginary modes and those under 50 cm⁻¹ raised to that, which understates the entropy of what is loosely bound.", "°C": [200, 300, 400], "forward": {"rev-vdW-DF2_zero_point_change_to_the_top_eV": -0.12, "rev-vdW-DF2_prefactor_over_the_top_at_300_°C_per_s": "3.0e+11", "log10_rate_constant_per_s": {"rev-vdW-DF2": [2.2, 3.8, 5.0], "r²SCAN+rVV10": [1.9, 3.6, 4.8], "optB88-vdW": [1.0, 2.8, 4.1], "RPBE": [-0.8, 1.3, 2.9], "range": [3.0, 2.5, 2.1], "range_without_RPBE": [1.2, 1.0, 0.9]}}, "backward": {"rev-vdW-DF2_zero_point_change_to_the_top_eV": -0.01, "rev-vdW-DF2_prefactor_over_the_top_at_300_°C_per_s": "5.2e+12", "log10_rate_constant_per_s": {"rev-vdW-DF2": [8.0, 8.8, 9.4], "r²SCAN+rVV10": [8.1, 8.9, 9.5], "optB88-vdW": [6.1, 7.3, 8.1], "RPBE": [6.8, 7.9, 8.6], "range": [2.0, 1.6, 1.4], "range_without_RPBE": [2.0, 1.6, 1.4]}}, "from_the_gas": {"about": "Of an ideal gas that is trapped at every collision, and then either leaves or takes this step, on 15 sites a nm².", "collisions_per_site_and_s_at_10_Pa": [15000.0, 13000.0, 12000.0], "log10_chance_per_collision": {"rev-vdW-DF2": [-9.7, -8.4, -7.4], "r²SCAN+rVV10": [-9.4, -8.1, -7.2], "optB88-vdW": [-10.4, -8.9, -7.9], "RPBE": [-17.3, -14.7, -12.7], "range": [7.9, 6.6, 5.5], "range_without_RPBE": [1.0, 0.8, 0.7]}}}, "in_rev-vdW-DF2": {"apart": {"C2H6*": "no bond to the slab", "C2H5*": "C to 1 Si", "H*": "H to 1 Ru"}, "along_the_path": {"before": {"eV_against_the_top_on_the_structures_mesh": -0.96, "parting_C1–H3_Å": 1.12, "bonded": "no bond to the slab"}, "top": {"eV_against_the_top_on_the_structures_mesh": 0.0, "parting_C1–H3_Å": 1.73, "bonded": "C to 1 Ru; H to 1 Ru"}, "after": {"eV_against_the_top_on_the_structures_mesh": -0.08, "parting_C1–H3_Å": 2.19, "bonded": "C to 1 Ru; H to 1 Ru"}}, "at_the_top": {"bonds_to_the_slab_Å": {"C1–Ru(s)": [2.31], "H3–Ru(s)": [1.63]}, "own_bonds_Å": {"C1–H2": 1.1, "C1–H4": 1.1, "C1–C5": 1.52, "C5–H6": 1.1, "C5–H7": 1.1, "C5–H8": 1.1}, "bader_charge_e": -0.17, "bader_charges_e": {"C1": -0.13, "H2": 0.01, "H3": -0.07, "H4": 0.01, "C5": 0.03, "H6": -0.01, "H7": -0.01, "H8": 0.0}, "work_function_eV": {"clean": 5.14, "with_it": 4.73}, "d_band_centre_of_the_bonded_atoms_when_clean_eV": -1.33, "largest_move_of_a_slab_atom_Å": 0.18, "wavenumbers_cm-1": "614i 62 73 138 222 253 353 409 718 934 940 1015 1143 1205 1355 1423 1427 1431 1945 2897 2949 2966 2981 3008", "structure_Å": "C1 0.00 0.00 2.32; H2 -0.80 -0.60 2.78; H3 -1.30 0.52 1.30; H4 0.91 -0.62 2.33; C5 0.22 1.32 3.04; H6 1.04 1.90 2.58; H7 -0.67 1.96 3.02; H8 0.49 1.13 4.09; Ru(s) -0.34 0.15 0.03"}}, "notes": ["In RPBE the reactant lies above the free molecule at this structure, so that method's rates here mean little.", "No barrier was sought between the gas and its adsorbed state."], "run_times": ["a search for a fragment's poses with the learned potential PET-MAD (72 atoms): 197 s on 16 vCPUs (AMD EPYC).", "a search for a step's saddles with the learned potential PET-MAD (72 atoms): 517 s on 16 vCPUs (AMD EPYC).", "rev-vdW-DF2 search for a saddle and its ends in our DFT code, with the learned potential PET-MAD choosing the steps (72 atoms): 510 s on 16 vCPUs (AMD EPYC).", "rev-vdW-DF2 relaxation of a slab in our DFT code (64 atoms): 22 s on 16 vCPUs (AMD EPYC).", "rev-vdW-DF2 single point on a slab in our DFT code, with a search for lower electronic states, 3 runs (64 to 72 atoms): 13 to 164 s each on 16 vCPUs (AMD EPYC).", "r²SCAN+rVV10 single point on a slab in our DFT code, with a search for lower electronic states, 2 runs (64 to 72 atoms): 79 to 89 s each on 16 vCPUs (AMD EPYC).", "optB88-vdW single point on a slab in our DFT code, with a search for lower electronic states, 2 runs (64 to 72 atoms): 22 to 39 s each on 16 vCPUs (AMD EPYC).", "RPBE single point on a slab in our DFT code, with a search for lower electronic states, 2 runs (64 to 72 atoms): 19 to 21 s each on 16 vCPUs (AMD EPYC).", "searches for saddles and their ends with a learned potential, and not DFT (72 atoms): 27 s on one shared H100.", "rev-vdW-DF2 force constants of an adsorbate by finite differences in our DFT code, 2 runs (72 atoms): 202 to 205 s each on 16 vCPUs (AMD EPYC)."]}